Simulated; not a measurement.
{"formula": "VMoPt2", "space_group": "P4/mmm", "property": "relaxed structure and formation energy", "method": {"name": "r²SCAN", "program": "dft", "known_error": "On magnetic metals in our tests, it missed measured formation enthalpies by 0.08 eV per atom and volumes by 2% on average. Its competing phases and elements may have used any of our builds. Put on one zero, their energies agreed within 0.13 meV per atom in nine of ten, but about one magnetic run in fifty ended in another state."}, "notes": ["A learned potential took the relaxation's first steps, and DFT finished it. No distortion of lower symmetry was looked for, except any that an order of spins or orbitals brings, so the crystal may be unstable against one.", "The values with spin–orbit coupling rest on a further run, with no atom moved and the spins started along c. All the others leave it out.", "The hull is built from a list of measured and predicted phases of these elements, in the same method. Most of those were relaxed by a learned potential and then loosely by DFT, which in a few left the potential's cell as it was.", "In our tests the cohesive energies of 22 transition metals missed by 0.4 eV per atom on average, and a compound carries its elements' errors in proportion.", "The states at the Fermi level are averaged over about 0.1 eV.", "The formation energy is relative to bcc V, bcc Mo and fcc Pt.", "Our list of phases has no other structure of this formula, so none was compared.", "r²SCAN can give a metal moments that are too large, or that the real one lacks, and can choose the wrong order."], "structure": {"cell": {"a": 3.819, "c": 4.033}, "sites": [["V", "1a", 0, 0, 0], ["Mo", "1c", 0.5, 0.5, 0], ["Pt", "2e", 0, 0.5, 0.5]], "relaxed_in": "r²SCAN", "before_relaxation": {"source": "a calculated one from the Alexandria database", "space_group": "P4/mmm", "cell": {"a": 3.829, "c": 4.056}, "sites": [["V", "1a", 0, 0, 0], ["Mo", "1c", 0.5, 0.5, 0], ["Pt", "2e", 0, 0.5, 0.5]]}}, "values": {"formation_energy_eV_per_atom": -0.455, "energy_above_hull_meV_per_atom": 58, "cohesive_energy_eV_per_atom": 5.87, "band_gap_eV": 0.0, "states_at_fermi_level_per_eV_per_atom": 0.68, "unenhanced_sommerfeld_coefficient_mJ_per_K2_per_mol_of_atoms": 1.61, "density_g_per_cm3": 15.16, "volume_Å3_per_atom": 14.7, "magnetic_order": "ferrimagnetic", "kind_of_order_is_decided_in_this_method": true, "net_moment_μB_per_formula_unit": 0.43, "formation_energy_with_spin_orbit_eV_per_atom": -0.452, "band_gap_with_spin_orbit_eV": 0.0, "states_at_fermi_level_with_spin_orbit_per_eV_per_atom": 0.69, "dimensions_of_bonding": 3, "is_polar": false, "nearest_neighbours_Å": {"Pt–Pt": 2.7, "V–Mo": 2.7}, "neighbours": {"V": "4 Mo at 2.70 Å and 8 Pt at 2.78 Å [cuboctahedron]", "Mo": "4 V at 2.70 Å and 8 Pt at 2.78 Å [cuboctahedron]", "Pt": "4 Pt at 2.70 Å, 4 V at 2.78 Å and 4 Mo at 2.78 Å [cuboctahedron]"}, "shortest_distances_of_other_pairs_Å": {"V–V": 3.82, "Mo–Mo": 3.82}, "lowest_mixture_of_other_formulas": [{"formula": "MoPt", "space_group": "Pmma", "share_of_atoms": 0.5, "formation_energy_eV_per_atom": -0.348, "structure_is_from": "the Materials Project"}, {"formula": "VPt", "space_group": "Pmma", "share_of_atoms": 0.5, "formation_energy_eV_per_atom": -0.678, "structure_is_from": "the Materials Project"}], "energy_above_that_mixture_meV_per_atom": 58}, "run_times": {"relaxation_and_ground_state": ["The learned potential PET-OMat, first guess at the structure, which DFT may not use (4 atoms): 12 s on 4 vCPUs (AMD EPYC).", "r²SCAN single point, 2 runs (spin-polarised): 9 s (4 atoms, 150 k-points) and 1.8 min (8 atoms, 360 k-points, light settings) on 4 vCPUs (AMD EPYC).", "r²SCAN relaxation, 2 runs (4 atoms): 10 s (588 k-points, 6 steps) and 16 s (600 k-points, spin-polarised, 5 steps) on 4 vCPUs (AMD EPYC).", "r²SCAN relaxation, 3 runs: from 9 s (4 atoms, 3,564 k-points, 4 steps) to 27 s (8 atoms, 1,728 k-points, spin-polarised, 5 steps) on 16 vCPUs (AMD EPYC), summing to 51 s.", "r²SCAN single point, 13 runs (light settings): from 6 s (4 atoms, 700 k-points) to 45 s (8 atoms, 384 k-points, spin-polarised) on 4 vCPUs (AMD EPYC), summing to 3.8 min.", "r²SCAN single point (8 atoms, 1,728 k-points, spin-polarised): 17 s on 16 vCPUs (AMD EPYC).", "r²SCAN relaxation, 2 runs (8 atoms, 300 k-points, spin-polarised, 5 steps): 1.8 to 2.1 min each on 16 vCPUs (AMD EPYC).", "r²SCAN single point with band energies (4 atoms, 3,456 k-points, bands at 333 k-points, spin-polarised): 16 s on 16 vCPUs (AMD EPYC).", "r²SCAN single point with density of states (4 atoms, 2,662 k-points, spin-polarised): 15 s on 16 vCPUs (AMD EPYC).", "r²SCAN+SOC single point with density of states (4 atoms, 2,662 k-points): 23 s on 16 vCPUs (AMD EPYC).", "Together these used 2.0 vCPU-hours."]}}